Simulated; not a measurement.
{"formula": "In4AsP3", "space_group": "P-43m", "property": "refractive index and optical absorption", "method": {"name": "r²SCAN+rVV10 by independent particles, moved to HSE06's gap, without excitons, local fields, phonons or spin–orbit coupling", "program": "dft", "known_error": "In our tests on 54 crystals with direct gaps over 1.2 eV, it missed the refractive index measured below the gap by 3% on average, while Abbe numbers were about a quarter too high, and absorption near the edge was often only half the measured."}, "notes": ["The onsets share the error of HSE06's gap. In our tests on 150 semiconductors to which it gave 1 to 4 eV, HSE06 missed the measured gap by 0.3 eV on average, and was up to about 1 eV too narrow in ionic ones."], "caution": "Some of these results are doubtful; see the notes after them.", "structure": {"cell": {"a": 5.934}, "sites": [["In", "4e", 0.2539, 0.2539, 0.2539], ["As", "1a", 0, 0, 0], ["P", "3c", 0, 0.5, 0.5]], "relaxed_in": "r²SCAN+rVV10", "starting_structure": "an ordered model of a disordered alloy, made by putting other elements into a structure from the Materials Project or the Crystallography Open Database and relaxing it with the learned potential PET-OMat"}, "values": {"refractive_index_at_long_wavelengths": 3.11, "electronic_permittivity": 9.67, "refractive_index_at_589_nm": 3.49, "abbe_number": null, "onset_of_direct_absorption_at_1_per_μm_eV": 1.19, "onset_above_band_gap_eV": 0.04, "onset_of_direct_absorption_at_10_per_μm_eV": 2.51, "direct_absorption_at_589_nm_per_μm": 6.0, "efficiency_of_an_ideal_solar_cell_0.5_μm_thick_by_direct_absorption_percent": 30.9}, "ground_state": {"method": "r²SCAN+rVV10", "program": "dft", "energy_above_hull_meV_per_atom": 4, "magnetic_order": "none"}, "notes_on_the_results": {"notes": ["Every transition is moved up by 0.34 eV, which makes the least direct gap 1.15 eV, as in HSE06. That is also its band gap.", "The transition across r²SCAN+rVV10's least direct gap, at Γ, is allowed: its Kane energy 2|p|²/m is 13.43 eV, as a mean over polarisations. That is summed over the 3 transitions within about 0.03 eV of the lowest.", "Up to 8 eV, the mean ε₂, smoothed, has peaks of 10 at 3.1 eV, 25 at 4.8 eV and 11 at 6.3 eV.", "Light of 589 nm lies above the direct gap, so the index there is the real part of a complex one, which we haven't tested and which can change fast with the wavelength. The index rises by 0.3376 from 656 to 486 nm, for an Abbe number of 7.4, which doesn't count, since the crystal absorbs at or near those wavelengths.", "Sunlight (AM1.5G) offers 42.6 mA/cm² above the band gap of 1.15 eV, of which a film 500 nm thick on a mirror, with no reflection at its front, absorbs 39.5. With only the radiative loss of a perfect absorber with that gap, a film's efficiency would be 30.9%.", "The remaining notes are on the crystal's structure and ground state.", "At its size, the gap in r²SCAN+rVV10 is typically 20 to 40% too narrow, by our tests, and can be under half the real one."]}, "run_times": {"this_property": ["HSE06 single point (8 atoms, 5×5×5 k-mesh): 11 s on 16 vCPUs (AMD EPYC).", "r²SCAN+rVV10 single point with independent-particle optics, 2 runs (8 atoms, 256 k-points): 13 s (1 k-point for the optics, 13 empty bands) and 96 s (39 empty bands) on 4 vCPUs (AMD EPYC).", "Together these used 10 vCPU-minutes."]}}